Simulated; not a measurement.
{"material": "amorphous Y₀.₅Zr₀.₅O₁.₂₇N₀.₃₂ on GaN", "family": "amorphous insulators on GaN and silicon carbide", "design": {"channel": "GaN", "host": "Zr", "guest": "Y", "share": 0.5, "nitrogen": 0.2}, "what": "one cell of amorphous Y₀.₅Zr₀.₅O₁.₂₇N₀.₃₂", "formula": "Y19Zr19N11O50", "method": "Quenched from the melt with the learned potential PET-MAD, which also gave the vibrations, and relaxed with its cell in r²SCAN (our DFT code). The gap with vibrations is from one snapshot, so its difference from the gap at rest is noisy. A gap is at Γ. It passes over one filled level for every 20 anions, and up to as many empty ones that are spread over fewer than ten atoms. The optical permittivity is from r²SCAN in VASP.", "check_against_measurements": {"summary": "Barriers for holes were compared with 18 photoemission values from three groups, mostly of simple oxides on GaN. A change of insulator within one group's values was 0.63 eV off, against 1.03 eV for predicting no change, but among the metal oxides alone it was hardly better than predicting no change. Barriers for electrons failed the same check (1.6 eV off, no better than no change), and oxynitrides, the interface's own dipole and the other properties are unchecked.", "properties": {"barrier for holes": {"bar": "missed, with an error in a change of 0.63 eV, where 0.5 was allowed and predicting no change gives 1.03", "least_change_taken_as_resolved": "0.65 eV"}}, "failed": {"barrier for electrons": "an error in a change of 1.63 eV, against a bar of 0.50 and 1.60 for predicting no change"}}, "known_limit": "Against 12 measured cases on GaN and SiC, ten of this method's conduction edges were within about 0.8 eV, as often high as low. MgO's was about 3 eV too low, and that of an oxide of Al and Ti 1.5 eV too high. So a change in the barrier for electrons between insulators was no better than predicting none.", "caveats": ["By our own rule, a cell is partly crystallised if its cations' strongest Bragg peak is over half a perfect crystal's. Glassy ones have 0.15 to 0.4 of it, and some lie between.", "The hybrid's gaps of these glasses can miss those of real films by about 2 eV either way. Silica's is 9.9 eV against a measured 8.9 (Afanas'ev and Stesmans, 2000), and MgO's barriers on GaN are 2.3 eV for holes and 0.1 for electrons, against a measured 1.2 and 2.8 (Supardan and colleagues, 2019)."], "quench_ps": 14.1, "partly_crystallised": false, "density_g_cm3": 5.287, "optical_permittivity_zz": 4.699, "gap_ev": {"r2scan": 3.321, "hse06": 4.155, "dielectric_dependent_pbe0": 4.607, "dielectric_dependent_pbe0_with_vibrations": 4.533}, "cations": {"Y": {"anions_around": 6.474, "median_bond_angstrom": 2.31}, "Zr": {"anions_around": 6.0, "median_bond_angstrom": 2.131}}, "largest_force_left_ev_angstrom": 0.041, "structure_from_learned_potential": {"lattice_angstrom": [[11.149, 0.0, 0.0], [0.0, 11.149, 0.0], [0.0, 0.0, 11.149]], "sites_fractional": [["Y", 0.1731, 0.8595, 0.5309], ["Y", 0.6224, 0.1644, 0.3973], ["Y", 0.4772, 0.4081, 0.6008], ["Zr", 0.2551, 0.6242, 0.6955], ["Zr", 0.3387, 0.6138, 0.9902], ["O", 0.8578, 0.7087, 0.6234], ["O", 0.0863, 0.3349, 0.1356], ["Y", 0.8291, 0.0856, 0.0214], ["O", 0.6219, 0.3033, 0.2355], ["O", 0.1582, 0.9568, 0.3391], ["O", 0.0301, 0.5643, 0.0499], ["N", 0.6457, 0.7916, 0.7026], ["O", 0.8344, 0.2673, 0.1182], ["Y", 0.26, 0.1351, 0.3774], ["O", 0.6931, 0.7801, 0.1522], ["O", 0.1937, 0.914, 0.0283], ["O", 0.6536, 0.0279, 0.1228], ["O", 0.6104, 0.3348, 0.4883], ["Zr", 0.5888, 0.6253, 0.1702], ["N", 0.9896, 0.0812, 0.175], ["Zr", 0.9668, 0.2479, 0.2438], ["O", 0.4041, 0.5235, 0.8106], ["Y", 0.7234, 0.4301, 0.3568], ["O", 0.3007, 0.4781, 0.2945], ["Zr", 0.6385, 0.8914, 0.2834], ["N", 0.2776, 0.1047, 0.1716], ["Zr", 0.745, 0.3689, 0.7845], ["Zr", 0.8182, 0.8299, 0.792], ["O", 0.9771, 0.8523, 0.458], ["O", 0.497, 0.0078, 0.3083], ["O", 0.6424, 0.8172, 0.4561], ["O", 0.3165, 0.5217, 0.5486], ["O", 0.3386, 0.7894, 0.6685], ["Zr", 0.4099, 0.3511, 0.904], ["N", 0.8901, 0.969, 0.6792], ["Zr", 0.6747, 0.3394, 0.0643], ["Zr", 0.78, 0.9324, 0.5272], ["O", 0.0863, 0.1786, 0.6676], ["O", 0.7433, 0.5048, 0.1587], ["O", 0.6798, 0.5132, 0.6858], ["Y", 0.9778, 0.5687, 0.711], ["O", 0.9545, 0.9372, 0.9268], ["O", 0.3172, 0.2712, 0.5636], ["O", 0.7215, 0.2306, 0.9166], ["Y", 0.9654, 0.658, 0.4409], ["Y", 0.0638, 0.768, 0.0031], ["Zr", 0.2894, 0.1335, 0.6857], ["O", 0.5379, 0.3087, 0.7698], ["Y", 0.3283, 0.89, 0.8615], ["O", 0.4232, 0.2325, 0.3149], ["N", 0.4852, 0.2674, 0.0501], ["Y", 0.6299, 0.1117, 0.7542], ["O", 0.9856, 0.7897, 0.191], ["O", 0.2776, 0.7562, 0.3977], ["O", 0.2222, 0.7067, 0.8747], ["O", 0.4596, 0.7458, 0.9343], ["O", 0.2355, 0.6765, 0.1287], ["Zr", 0.3986, 0.6243, 0.3873], ["Zr", 0.1378, 0.0805, 0.0653], ["Zr", 0.4604, 0.1018, 0.143], ["N", 0.6417, 0.0477, 0.5617], ["N", 0.1135, 0.6642, 0.5901], ["O", 0.0606, 0.5168, 0.3339], ["O", 0.2745, 0.2502, 0.8473], ["O", 0.8366, 0.265, 0.3772], ["Y", 0.0995, 0.3618, 0.91], ["Zr", 0.9752, 0.9298, 0.2924], ["Y", 0.8421, 0.5751, 0.9945], ["Zr", 0.6843, 0.6666, 0.5655], ["O", 0.5176, 0.6047, 0.5245], ["N", 0.4851, 0.5174, 0.065], ["O", 0.148, 0.483, 0.7639], ["O", 0.9387, 0.6993, 0.8603], ["N", 0.4765, 0.7436, 0.2593], ["O", 0.78, 0.604, 0.4167], ["O", 0.6796, 0.4695, 0.9286], ["O", 0.4303, 0.9572, 0.0406], ["O", 0.1803, 0.9751, 0.7517], ["Y", 0.5819, 0.6274, 0.8286], ["Y", 0.3016, 0.857, 0.2193], ["Y", 0.9358, 0.2414, 0.5519], ["Zr", 0.4419, 0.3798, 0.2123], ["N", 0.4355, 0.0352, 0.7515], ["O", 0.7927, 0.2338, 0.6828], ["O", 0.0342, 0.1691, 0.9278], ["O", 0.5386, 0.5093, 0.3064], ["N", 0.7915, 0.9831, 0.3474], ["O", 0.0909, 0.247, 0.3959], ["Y", 0.6067, 0.8769, 0.9957], ["Y", 0.1614, 0.4204, 0.4898], ["O", 0.9056, 0.4327, 0.8508], ["Y", 0.4844, 0.91, 0.5922], ["O", 0.9733, 0.43, 0.5623], ["Zr", 0.0192, 0.046, 0.7807], ["Zr", 0.1427, 0.5067, 0.1771], ["O", 0.7208, 0.9783, 0.8783], ["O", 0.7189, 0.7184, 0.9309], ["O", 0.3066, 0.0183, 0.5335], ["O", 0.2599, 0.4438, 0.0117]]}, "structure_after_r2scan": {"lattice_angstrom": [[10.953, 0.292, -0.097], [0.292, 11.303, 0.058], [-0.097, 0.058, 11.111]], "sites_fractional": [["Y", 0.174, 0.8621, 0.5263], ["Y", 0.6471, 0.1653, 0.3832], ["Y", 0.4774, 0.3871, 0.5869], ["Zr", 0.2443, 0.6244, 0.6959], ["Zr", 0.3385, 0.6093, 0.9903], ["O", 0.8516, 0.7342, 0.6109], ["O", 0.0724, 0.357, 0.1251], ["Y", 0.8199, 0.0847, 0.0295], ["O", 0.6297, 0.3145, 0.2364], ["O", 0.1613, 0.9637, 0.3417], ["O", 0.0263, 0.5842, 0.0563], ["N", 0.6339, 0.7848, 0.7082], ["O", 0.8324, 0.2654, 0.1166], ["Y", 0.2737, 0.1279, 0.3745], ["O", 0.6826, 0.7796, 0.161], ["O", 0.2005, 0.8942, 0.0507], ["O", 0.635, 0.0235, 0.1367], ["O", 0.6384, 0.3285, 0.4926], ["Zr", 0.5882, 0.6226, 0.1754], ["N", 0.9897, 0.0767, 0.1626], ["Zr", 0.9831, 0.2439, 0.2282], ["O", 0.404, 0.5275, 0.8177], ["Y", 0.7388, 0.4301, 0.3562], ["O", 0.3012, 0.4677, 0.3044], ["Zr", 0.6151, 0.8887, 0.2858], ["N", 0.2548, 0.1322, 0.1494], ["Zr", 0.7613, 0.3613, 0.7843], ["Zr", 0.8075, 0.827, 0.7892], ["O", 0.9776, 0.8735, 0.4645], ["O", 0.4452, 0.9816, 0.2885], ["O", 0.6379, 0.8215, 0.461], ["O", 0.3159, 0.5165, 0.5544], ["O", 0.3242, 0.7936, 0.6709], ["Zr", 0.4122, 0.3538, 0.8982], ["N", 0.8725, 0.9679, 0.6898], ["Zr", 0.6725, 0.345, 0.061], ["Zr", 0.7831, 0.9276, 0.5252], ["O", 0.0912, 0.1284, 0.6358], ["O", 0.7472, 0.5076, 0.1588], ["O", 0.7255, 0.5225, 0.689], ["Y", 0.9643, 0.5684, 0.6984], ["O", 0.9651, 0.9516, 0.9367], ["O", 0.3184, 0.2646, 0.5583], ["O", 0.7218, 0.2295, 0.9146], ["Y", 0.9671, 0.6796, 0.4162], ["Y", 0.0609, 0.7703, 0.004], ["Zr", 0.2866, 0.1319, 0.6911], ["O", 0.5472, 0.3125, 0.7597], ["Y", 0.3236, 0.8851, 0.8641], ["O", 0.441, 0.2165, 0.3057], ["N", 0.4889, 0.2677, 0.0471], ["Y", 0.6331, 0.1083, 0.7513], ["O", 0.9889, 0.7882, 0.2192], ["O", 0.2607, 0.7409, 0.3966], ["O", 0.2187, 0.7125, 0.8781], ["O", 0.4614, 0.7383, 0.952], ["O", 0.2396, 0.6652, 0.1337], ["Zr", 0.3985, 0.6151, 0.396], ["Zr", 0.1338, 0.0642, 0.0349], ["Zr", 0.4394, 0.1038, 0.1295], ["N", 0.6383, 0.0515, 0.5563], ["N", 0.1031, 0.663, 0.5833], ["O", 0.0557, 0.5228, 0.3323], ["O", 0.2754, 0.2671, 0.8311], ["O", 0.8495, 0.2563, 0.3642], ["Y", 0.102, 0.3654, 0.9154], ["Zr", 0.9713, 0.9423, 0.2931], ["Y", 0.8433, 0.5719, 0.9908], ["Zr", 0.6855, 0.6665, 0.5638], ["O", 0.5222, 0.5924, 0.5363], ["N", 0.4919, 0.509, 0.0724], ["O", 0.1411, 0.4998, 0.7751], ["O", 0.9358, 0.7003, 0.8534], ["N", 0.4765, 0.7357, 0.2764], ["O", 0.7864, 0.6042, 0.4178], ["O", 0.6827, 0.466, 0.9201], ["O", 0.4245, 0.9731, 0.0123], ["O", 0.1827, 0.0245, 0.8272], ["Y", 0.582, 0.6267, 0.8251], ["Y", 0.296, 0.8476, 0.2312], ["Y", 0.9499, 0.2368, 0.537], ["Zr", 0.4466, 0.3772, 0.2129], ["N", 0.4407, 0.0356, 0.7508], ["O", 0.851, 0.2187, 0.7099], ["O", 0.0195, 0.1847, 0.9246], ["O", 0.5396, 0.5052, 0.3133], ["N", 0.7815, 0.9851, 0.345], ["O", 0.1018, 0.2491, 0.3859], ["Y", 0.6013, 0.8762, 0.9985], ["Y", 0.1649, 0.422, 0.4787], ["O", 0.9125, 0.4343, 0.8542], ["Y", 0.4839, 0.913, 0.5977], ["O", 0.9848, 0.4147, 0.5662], ["Zr", 0.9928, 0.0693, 0.7788], ["Zr", 0.1433, 0.5117, 0.1782], ["O", 0.716, 0.9751, 0.8874], ["O", 0.7152, 0.7159, 0.9353], ["O", 0.3051, 0.0129, 0.5403], ["O", 0.2654, 0.4418, 0.0154]]}, "run_times": ["r²SCAN and HSE06 on the channel's crystal in our DFT code (4 atoms): 11 s on 16 vCPUs (Intel Xeon).", "melt, quench and vibrations of the glass with PET-MAD, 6 runs (99 atoms): 1,512 to 1,624 s each on 4 vCPUs (AMD EPYC).", "r²SCAN relaxation of the glass in our DFT code, 6 runs (99 atoms): 198 to 818 s each on 16 vCPUs (AMD EPYC, Intel Xeon).", "levels of the glass in our DFT code, once with HSE06 and twice with dielectric-dependent PBE0, 6 runs (99 atoms): 198 to 499 s each on 16 vCPUs (AMD EPYC, Intel Xeon).", "melt and quench of the insulator on the channel with PET-MAD, 10 runs (285 atoms): 1,061 to 1,895 s each on 16 vCPUs (AMD EPYC).", "r²SCAN relaxation of the stack in our DFT code, 10 runs (375 atoms): 337 to 793 s each on 16 vCPUs (AMD EPYC, Intel Xeon)."]}